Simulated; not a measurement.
{"formula": "HfCrP", "space_group": "Pnma", "property": "relaxed structure and formation energy", "method": {"name": "r²SCAN", "program": "dft", "known_error": "On magnetic metals in our tests, it missed measured formation enthalpies by 0.08 eV per atom and volumes by 2% on average. Its competing phases and elements may have used any of our builds. Put on one zero, their energies agreed within 0.13 meV per atom in nine of ten, but about one magnetic run in fifty ended in another state."}, "notes": ["A learned potential took the relaxation's first steps, and DFT finished it. No distortion of lower symmetry was looked for, except any that an order of spins or orbitals brings, so the crystal may be unstable against one.", "The values with spin–orbit coupling rest on a further run, with no atom moved and the spins started along c. All the others leave it out.", "The hull is built from a list of measured and predicted phases of these elements, in the same method. Most of those were relaxed by a learned potential and then loosely by DFT, which in a few left the potential's cell as it was.", "In our tests the cohesive energies of 22 transition metals missed by 0.4 eV per atom on average, and a compound carries its elements' errors in proportion.", "The states at the Fermi level are averaged over about 0.1 eV.", "The relaxed crystal is itself among the listed phases, one from the Materials Project.", "r²SCAN puts the magnetic metals Cr, Fe and Co too low in energy beside many of their compounds, so one that has been made can seem unstable, most of all where that element is among its competing phases. In our tests, the formation energies of CoSb, Co₂P, Zr₂Co, HfCo₂, FeGe, FeSi and Cr₃Si lay about 0.1 to 0.2 eV per atom above measured ones, but those of Pt's alloys with Cr or Fe (CrPt₃, FePt, FePt₃ and Fe₃Pt) lay about as far below.", "r²SCAN can give a metal moments that are too large, or that the real one lacks, and can choose the wrong order."], "structure": {"cell": {"a": 6.36, "b": 3.693, "c": 7.58}, "sites": [["Hf", "4c", 0.0289, 0.25, 0.173], ["Cr", "4c", 0.1379, 0.25, 0.5568], ["P", "4c", 0.2665, 0.25, 0.865]], "relaxed_in": "r²SCAN", "before_relaxation": {"source": "a calculated one from the Materials Cloud three-dimensional crystals database, as copied in the data set Massive Atomic Diversity", "space_group": "Pnma", "cell": {"a": 6.303, "b": 3.581, "c": 7.463}, "sites": [["Hf", "4c", 0.0329, 0.25, 0.1736], ["Cr", "4c", 0.1385, 0.25, 0.5582], ["P", "4c", 0.27, 0.25, 0.8671]]}}, "values": {"formation_energy_eV_per_atom": -0.946, "energy_above_hull_meV_per_atom": 11, "cohesive_energy_eV_per_atom": 5.36, "band_gap_eV": 0.0, "states_at_fermi_level_per_eV_per_atom": 0.25, "unenhanced_sommerfeld_coefficient_mJ_per_K2_per_mol_of_atoms": 0.6, "density_g_per_cm3": 9.75, "volume_Å3_per_atom": 14.84, "magnetic_order": "antiferromagnetic", "kind_of_order_is_decided_in_this_method": true, "net_moment_μB_per_formula_unit": 0.0, "formation_energy_with_spin_orbit_eV_per_atom": -0.947, "band_gap_with_spin_orbit_eV": 0.0, "states_at_fermi_level_with_spin_orbit_per_eV_per_atom": 0.25, "dimensions_of_bonding": 3, "is_polar": false, "nearest_neighbours_Å": {"Cr–P": 2.43, "Hf–P": 2.65}, "neighbours": {"Hf": "5 P (2 at 2.65, 2 at 2.69 and 1 at 2.78 Å), 6 Cr (4 at 2.95, 1 at 2.99 and 1 at 3.04 Å) and 4 Hf (2 at 3.23 and 2 at 3.39 Å)", "Cr": "4 P (2 at 2.43, 1 at 2.44 and 1 at 2.48 Å), 2 Cr at 2.69 Å and 6 Hf (4 at 2.95, 1 at 2.99 and 1 at 3.04 Å) [CrP₄ tetrahedron, angles 95 to 119°]", "P": "4 Cr (2 at 2.43, 1 at 2.44 and 1 at 2.48 Å) and 5 Hf (2 at 2.65, 2 at 2.69 and 1 at 2.78 Å)"}, "lowest_mixture_of_other_formulas": [{"formula": "HfP", "space_group": "P6_3/mmc", "share_of_atoms": 0.667, "formation_energy_eV_per_atom": -1.437, "structure_is_from": "the Materials Project"}, {"formula": "Cr", "share_of_atoms": 0.333}], "energy_above_that_mixture_meV_per_atom": 11}, "notes_on_the_results": {"notes": ["Through its 5 P, Hf shares edges with 6 Hf and 6 Cr, and corners with 8 Hf (Hf–P–Hf 136 to 140°) and 8 Cr. Through its 4 P, Cr shares edges with 6 Hf and 2 Cr, and corners with 8 Hf and 8 Cr (Cr–P–Cr 99 to 130°).", "The formation energy is relative to hcp Hf, antiferromagnetic bcc Cr and black P (measured enthalpies usually start from red P or else from white P, which lies higher).", "Another structure of this formula, one built by analogy with a form of HfMoP, in space group P-62m, lies 47 meV per atom above the crystal.", "It has no gap, as the valence and conduction bands overlap, by at least 0.31 eV.", "With spin–orbit coupling it has no gap, as the valence and conduction bands overlap by at least 0.27 eV. Without it there is none, as they overlap by at least 0.31 eV. The two overlaps come from different k-points, so a change in them needn't all be the coupling's."]}, "run_times": {"relaxation_and_ground_state": ["r²SCAN single point, 3 runs (12 atoms): from 9 s (54 k-points, spin-polarised) to 17 s (60 k-points, spin-polarised) on 4 vCPUs (AMD EPYC), summing to 38 s.", "r²SCAN single point, 31 runs (spin-polarised): from 8 s (12 atoms, 256 k-points, light settings) to 40 s (24 atoms, 144 k-points, light settings) on 16 vCPUs, summing to 9.9 min.", "r²SCAN relaxation, 7 runs (spin-polarised): from 24 s (12 atoms, 224 k-points, 7 steps) to 49 s (24 atoms, 90 k-points, 9 steps) on 16 vCPUs, summing to 3.8 min.", "r²SCAN single point with band energies, 3 runs (12 atoms, 480 k-points, spin-polarised): from 23 s (bands at 28 k-points) to 1.8 min (bands at 706 k-points) on 16 vCPUs (AMD EPYC), summing to 3.2 min.", "r²SCAN single point with density of states (12 atoms, 108 k-points, 864-point k-mesh for the density of states, spin-polarised): 30 s on 16 vCPUs (AMD EPYC).", "r²SCAN+SOC single point with density of states (12 atoms, 108 k-points, 864-point k-mesh for the density of states): 5.4 min on 16 vCPUs (AMD EPYC).", "r²SCAN+SOC single point with band energies (12 atoms, 108 k-points, bands at 15 k-points): 3.7 min on 16 vCPUs (Intel Xeon).", "Together these used 7.1 vCPU-hours."]}}